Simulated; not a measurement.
{"formula": "Rb2Sc2InTe6", "space_group": "C2/m", "property": "core-level shift in X-ray photoemission", "of": {"line": "Rb 3d", "reference": "rubidium, in space group 229"}, "method": {"name": "r²SCAN without spin–orbit coupling, with a core electron lifted to the Fermi level on one atom in a supercell of 33 atoms, and the valence electrons relaxed (ΔSCF). Our own script subtracts the reference crystal's result", "program": "VASP 6.6.1", "known_error": "In our tests on 43 lines of metals it missed the measured shifts by 0.3 eV on average, and Pd's and Pt's in intermetallics were about 0.6 too high."}, "notes": ["A positive shift is a higher binding energy than the reference's. The initial-state part is from the level's depth in the ground state, and the screening part is positive where the hole is screened less well than in the reference. Satellites, vibrations and surfaces are left out.", "The level's depth is from the crystal's own cell, and the screening part from two runs of the supercell with the same settings, with the hole and without. There the hole's atom is a species of its own, and the others may have softer PAW files.", "The reference was calculated at its measured structure."], "values": {"binding_energy_from_the_fermi_level_eV": 110.18, "binding_energy_shift_eV": -1.82, "initial_state_part_eV": -2.31, "screening_part_eV": 0.49, "counted_from": "the Fermi level", "reference_counted_from": "the Fermi level"}, "structure": {"cell": {"a": 7.183, "b": 12.542, "c": 9.126, "beta": 105.13}, "sites": [["Rb", "4g", 0, 0.1638, 0], ["Sc", "4h", 0, 0.3315, 0.5], ["In", "2c", 0, 0, 0.5], ["Te", "4i", 0.2793, 0, 0.3078], ["Te", "8j", 0.2364, 0.1684, 0.6939]], "relaxed_in": "r²SCAN+rVV10", "starting_structure": "a calculated one from the Alexandria database"}, "ground_state": {"method": "r²SCAN+rVV10", "program": "our DFT code", "energy_above_hull_meV_per_atom": 103, "magnetic_order": "none"}, "notes_on_the_results": {"notes": ["The remaining notes are on the crystal's structure and ground state.", "The ground state's Fermi level lies about 0.4 eV below a gap of about 0.6 eV, with 1 hole between them for every 11 atoms."]}, "run_times": {"this_property": ["VASP, r²SCAN ground state with its core levels, 2 runs: 16 s (1 atom, 14×14×14 k-mesh) and 8.0 min (11 atoms, 245 k-points) on 16 vCPUs.", "VASP, r²SCAN ΔSCF core-level binding energy from a ground state and a core-hole run, 2 runs: 6.0 min (33 atoms, 24 k-points) and 11 min (27 atoms, 3×3×3 k-mesh) on 16 vCPUs (AMD EPYC).", "Together these used 6.8 vCPU-hours.", "Its runs, timed or not, include those on its reference."]}}